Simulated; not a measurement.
{"formula": "LuTaO4", "space_group": "P2/c", "property": "dielectric response", "method": {"name": "r²SCAN perturbation theory, at 0 K", "program": "dft", "known_error": "In our tests against measurements, in r²SCAN, electronic permittivities under 5, in transition metals' compounds, were typically 10% off (4 crystals), and static ones under 20 were 4% off (85, mostly measured at room temperature)."}, "notes": ["The indices and the reflectance, at normal incidence, hold well below the gap and above the vibrations, and the polarisability is by Clausius and Mossotti's relation. A single permittivity is a mean over directions, and the single index and the reflectance follow from the mean electronic permittivity. The principal indices are listed lowest first, and the birefringence is their spread.", "Tensors have x along a and y in the plane of a and b, and a Born tensor is that of the atom at its site's listed position, with a row for each direction of the field. An element's sites are numbered in the structure's order.", "The listed frequencies are harmonic, at Γ and transverse, with each degenerate set given once. Stability away from Γ wasn't calculated.", "The values leave out spin–orbit coupling.", "The remaining notes are on the crystal's structure and ground state.", "In a wide-gap oxide of Ti, V, Nb, Ta, Mo or W, the gap in r²SCAN is typically 0 to 15% below the measured edge of absorption, by our tests.", "With spin–orbit coupling a gap in r²SCAN is usually too narrow, so it needn't be nearer the real one than the gap without."], "values": {"static_permittivity": 18.1, "electronic_permittivity": 4.4, "ionic_permittivity": 13.7, "refractive_index": 2.1, "principal_refractive_indices": [2.069, 2.075, 2.152], "birefringence": 0.082, "reflectance_below_the_gap": 0.126, "electronic_polarisability_Å3_per_formula_unit": 9.06, "static_permittivity_tensor": [[23.1, 0, 5.5], [0, 14.0, 0], [5.5, 0, 17.2]], "electronic_permittivity_tensor": [[4.54, 0, 0.14], [0, 4.28, 0], [0.14, 0, 4.39]], "born_charges_e": [{"site": "Lu", "mean": 4.14, "tensor": [[4.57, 0, 0.1], [0, 3.77, 0], [0.12, 0, 4.07]]}, {"site": "Ta", "mean": 5.6, "tensor": [[5.62, 0, 0.38], [0, 5.58, 0], [0.44, 0, 5.59]]}, {"site": "O1", "mean": -2.44, "tensor": [[-2.58, -1.03, -0.84], [-1.11, -2.56, -0.33], [-0.91, -0.29, -2.2]]}, {"site": "O2", "mean": -2.42, "tensor": [[-2.52, 0.03, 0.6], [-0.05, -2.12, -0.5], [0.63, -0.5, -2.63]]}], "infrared_active_frequencies_cm-1": [109, 127, 152, 194, 260, 272, 306, 311, 388, 423, 535, 549, 623, 657, 799], "permittivity_that_each_adds": [3.69, 0.51, 0.73, 1.69, 0.03, 1.13, 2.23, 0.19, 1.0, 0.63, 0.82, 0.05, 0.31, 0.6, 0.04], "other_optical_frequencies_cm-1": [93, 98, 122, 141, 180, 183, 212, 284, 284, 349, 423, 429, 514, 514, 670, 672, 704, 821], "highest_polar_longitudinal_frequency_cm-1": 830}, "measured": ["Measured: electronic permittivity 4.18 (M'-type fergusonite, P2/a, ceramic, 300 K, infrared reflectivity fit).", "Measured: static permittivity 16.2 (M'-type fergusonite, P2/a, ceramic, 300 K, infrared reflectivity fit)."], "structure": {"cell": {"a": 5.054, "b": 5.428, "c": 5.232, "beta": 96.04}, "sites": [["Lu", "2e", 0, 0.2309, 0.25], ["Ta", "2f", 0.5, 0.6967, 0.25], ["O", "4g", 0.2476, 0.0833, 0.595], ["O", "4g", 0.267, 0.4326, -0.0008]], "relaxed_in": "r²SCAN", "starting_structure": "a calculated one from the Materials Project"}, "ground_state": {"method": "r²SCAN", "program": "dft", "energy_above_hull_meV_per_atom": 0, "magnetic_order": "none"}, "notes_on_the_results": {"notes": ["Of the 13.7 that the ions add to the mean permittivity, 3.69 comes from the vibration at 109 cm⁻¹ (kinetic energy 52% O, 35% Lu and 13% Ta), 2.23 from that at 306 cm⁻¹ (88% O) and 1.69 from that at 194 cm⁻¹ (92% O). The polar vibrations' mean frequency, weighted by what each adds and taken over inverse squares, is 170 cm⁻¹.", "The lowest optical vibration's kinetic energy is 55% Lu, 30% Ta and 16% O, and the highest one's 98% O.", "The structure's symmetry forbids piezoelectricity."]}, "run_times": {"this_property": ["r²SCAN DFPT Γ-point phonons, permittivity and Born charges with their ground state (12 atoms, 72 k-points, 288-point k-mesh for the field's response in a reduced basis): 5.5 min on 16 vCPUs (AMD EPYC)."]}}